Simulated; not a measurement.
{"property": "adsorption energy", "adsorbate": "Hacac", "adsorbate_name": "acetylacetone (enol)", "adsorbate_formula": "C5H8O2", "surface": "bare Ru(0001)", "series": ["Adsorption of the β-diketones on bare Ru(0001), changing the end groups", "Adsorption of Hacac on the close-packed faces of bare metals, changing the metal", "Adsorption of Hacac on the metals, nitrides and oxides that meet in selective deposition, changing the surface", "Adsorption of Hacac on Ru(0001), changing how the surface is ended"], "definition": "The energy of the slab with one adsorbate, less those of the relaxed clean slab and the free adsorbate, so that a negative one means binding. It has no zero-point, thermal or spin–orbit term.", "method": "Plane-wave PAW DFT, with a dipole correction and Gaussian smearing of 0.2 eV, extrapolated to none. r²SCAN+rVV10 relaxed the slabs at a cutoff of 570 eV with a shifted 2×2 mesh, and their energies are single points with a shifted 3×3 mesh. rev-vdW-DF2 and vdW-DF2 each relaxed the lowest structure and its references again, with no search of its own (so a looser form may be lower in it) and with the slab scaled to its own lattice, at 510 eV (570 for vdW-DF2). The free adsorbate is in a box, at Γ with 0.01 eV of smearing, relaxed from a conformer that the learned potential OrbMol chose. The DFT code's cutoffs are the middle of a smooth edge, and its single points have its search for lower electronic states. The slab's runs have no spin.", "slab": "The slab was cut from the bulk crystal, with 4 atomic layers. The lowest 2 are held at the bulk's places. Its cell has 64 Ru, and one adsorbate on one side, which is 0.99 per nm².", "search": "The learned potential PET-MAD with D3 and another learned potential proposed poses from 240 starts and 48 further moves. DFT took a few steps in 10 trials, and went on to relax 3. The search was for the whole molecule, and didn't look for its reactions, whose products may lie much lower. Starts were put in contact, so a barrier may lie between the gas and a structure here.", "known_errors": "Against 16 measured energies of NH₃ and small organic molecules on Cu, Ag, Au and Pt, r²SCAN+rVV10 failed our check. It missed them by 0.22 eV on average (31% of their mean), always binding too strongly, and changes between like cases by 0.22 eV (42%). The other methods' errors in the energies were 11% in rev-vdW-DF2, 34% in vdW-DF2 and 55% in RPBE (4 cases). Against the RPA on its own structures, on Cu, Ru, Mo and TiN, r²SCAN+rVV10 bound molecules more strongly by 0.42 eV on average (44%, in 38 cases), and atoms and radicals by 0.45 eV (12%, in 17). rev-vdW-DF2 did so by 21% and 13%. In 70 random cases, two searches that were at least as thorough as this one differed by over 0.05 eV in five (by up to 1.2 eV, or about 50%), and in a sixth only one of them found a minimum with the molecule whole. So a lower structure is missed in a few per cent or more. In 25 cases, 1.3 to 2 times the area moved the energy by 0.02 eV on average (1%), and 0.19 at most. On ten metallic faces two more held layers moved CO's and O's energies by 0.06 eV on average (2%), and by 0.13 at most.", "adsorption_energy_eV": {"r²SCAN+rVV10": -2.15, "rev-vdW-DF2": -1.73, "vdW-DF2": -0.72}, "agreement": "The 3 functionals agree on the sign. They span 1.43 eV, or 67% of r²SCAN+rVV10's value.", "log10_of_the_desorption_rate_per_s": {"about": "Only an estimate, which takes the binding energy for the barrier. Its prefactor of 1e16 per second is assumed, and could be off by two or three powers of ten. Each 0.1 eV of error in the energy is about another, and r²SCAN+rVV10 mostly binds too strongly, so the true rate is probably higher, and may lie outside the range. A reaction may come first.", "150 °C": {"r²SCAN+rVV10": -10, "range_over_the_functionals": [-10, 7]}, "300 °C": {"r²SCAN+rVV10": -3, "range_over_the_functionals": [-3, 10]}}, "in_r²SCAN+rVV10": {"geometry": {"about": "A bond here is a distance within 0.4 Å of the sum of two covalent radii, or 0.3 Å with H.", "binding": "4 of its C are each bonded to 1 Ru of the surface; 2 of its O are each bonded to 1 Ru of the surface; 1 of its H is bonded to 1 Ru of the surface.", "bonds_to_the_surface": {"adsorbate C (which had bonds to 2 C and 1 H) to surface Ru": {"ang": [2.17], "bond_index_ICOBI": [0.36]}, "adsorbate O (which had bonds to 1 C) to surface Ru": {"ang": [2.11], "bond_index_ICOBI": [0.32]}, "adsorbate C (which had bonds to 2 C and 1 O) to surface Ru": {"ang": [2.26, 2.51], "bond_index_ICOBI": [0.36, 0.19]}, "adsorbate H (which had bonds to 1 C) to surface Ru": {"ang": [1.84], "bond_index_ICOBI": [0.13]}, "adsorbate O (which had bonds to 1 C and 1 H) to surface Ru": {"ang": [2.21], "bond_index_ICOBI": [0.23]}, "adsorbate C (which had bonds to 1 C and 3 H) to surface Ru": {"ang": [2.46], "bond_index_ICOBI": [0.12]}}, "height_of_its_lowest_O_over_the_outermost_Ru_ang": 2.09, "its_most_changed_bonds_free_and_adsorbed_ang": {"C–O": [[1.312, 1.412], [1.254, 1.331]], "C–H": [[1.093, 1.189], [1.092, 1.113], [1.092, 1.097], [1.08, 1.084]], "C–C": [[1.376, 1.425], [1.501, 1.482], [1.426, 1.441], [1.486, 1.496]]}, "largest_move_in_the_slab_but_for_H_ang": {"Ru": 0.14}, "shortest_distance_to_its_periodic_images_ang": 4.14}, "parts_of_the_energy_eV": {"straining_the_slab": 0.29, "straining_the_adsorbate": 1.4, "between_its_periodic_images_without_the_slab": -0.01, "joining_the_two_in_those_shapes": -3.83}, "rVV10's_term_within_the_whole_eV": -0.82, "bader_charges_e": {"net_on_the_adsorbate's_atoms": -0.59, "at_its_closest_bonds_before_and_after": {"adsorbate C (which had bonds to 2 C and 1 H)": [-0.05, -0.11], "adsorbate O (which had bonds to 1 C)": [-1.2, -1.15], "adsorbate H (which had bonds to 1 C)": [0.03, 0.0], "adsorbate O (which had bonds to 1 C and 1 H)": [-1.2, -1.14]}}, "dipole_of_the_free_adsorbate_debye": 3.12, "work_function_clean_and_covered_eV": [5.15, 3.95], "d_band_centre_of_the_clean_site_from_the_fermi_level_eV": {"Ru": -1.59}, "other_relaxed_structures": [{"binding": "2 of its O are each bonded to 1 Ru of the surface; 3 of its C are each bonded to 1 Ru of the surface.", "closest_bonds": ["adsorbate O (which had bonds to 1 C) to surface Ru, 2.04 Å", "adsorbate C (which had bonds to 2 C and 1 O) to surface Ru, 2.17 Å"], "energy_from_the_same_zero_eV": -2.13}], "structure": {"about": "In Å, from the slab's nearest atom, with z along the outward normal.", "cell_ang": [[10.788, 0.0, 0.0], [-5.394, 9.343, 0.0], [0.0, 0.0, 27.0]], "adsorbate": ["C 0.14 0.20 2.45", "C 1.30 -0.63 2.05", "O 2.50 -0.06 2.01", "C 1.21 -2.06 2.17", "C 2.35 -2.90 2.02", "C 2.38 -4.27 2.61", "O 3.64 -2.31 2.08", "H -0.60 0.63 1.62", "H 0.48 1.12 2.92", "H -0.56 -0.35 3.08", "H 0.31 -2.49 2.59", "H 2.85 -4.22 3.60", "H 1.37 -4.69 2.70", "H 3.00 -5.00 2.05", "H 3.44 -1.32 2.18"], "nearest_atoms_of_the_slab": ["Ru 0.00 0.00 0.00", "Ru 2.73 0.02 -0.09", "Ru 1.38 -2.42 0.03", "Ru 2.73 -4.73 -0.10", "Ru 4.10 -2.36 -0.08", "Ru -1.33 2.33 -0.12", "Ru -2.71 -0.02 -0.10", "Ru -0.02 -4.72 -0.11", "Ru 1.38 2.37 -0.12", "Ru -1.36 -2.39 -0.10", "Ru 5.44 -4.71 -0.11", "Ru 5.45 0.00 -0.11", "Ru 1.36 -7.05 -0.10", "Ru 4.08 2.34 -0.11", "Ru -1.32 0.75 -2.15", "Ru 6.79 -2.36 -0.10"]}}, "as_the_other_functionals_relaxed_it": {"rev-vdW-DF2": {"lattice_longer_by_percent": 0.5, "bond_from_its_C_to_Ru_ang": 2.18}, "vdW-DF2": {"lattice_longer_by_percent": 3.6, "binding": "2 of its C are each bonded to 1 Ru of the surface; 2 of its O are each bonded to 1 Ru of the surface.", "bond_from_its_C_to_Ru_ang": 2.23}}, "orbital_levels_from_the_vacuum_eV": {"about": "An empty level within 1.2 eV of the vacuum is left out.", "r²SCAN+rVV10": {"free_adsorbate": {"highest_filled": -6.14, "lowest_empty": -2.11}}}, "runs_below": "They are those on the slab with its adsorbate, and any that ran out of memory. The references' had like inputs, and are left out with their warnings. The first steps were stopped after six on purpose, which the DFT code can call a failure.", "run_times": ["relaxations with a learned potential, and not DFT (79 atoms): 27 s on one shared H100.", "search for poses with the learned potential PET-MAD-S 1.6.0 and D3 (79 atoms): 964 s on 16 vCPUs (AMD EPYC).", "r²SCAN+rVV10 first steps from several poses in the DFT code, 3 runs (79 atoms): 315 to 603 s each on 8 vCPUs (AMD EPYC).", "r²SCAN+rVV10 relaxation, 3 runs (79 atoms): 160 to 405 s each on 8 vCPUs (AMD EPYC, Intel Xeon).", "r²SCAN+rVV10 single point, 2 runs (79 atoms): 261 to 509 s each on 8 vCPUs (AMD EPYC).", "rev-vdW-DF2 relaxation (79 atoms): 145 s on 8 vCPUs (AMD EPYC).", "rev-vdW-DF2 single point (79 atoms): 79 s on 8 vCPUs (AMD EPYC).", "vdW-DF2 relaxation (79 atoms): 350 s on 8 vCPUs (AMD EPYC).", "vdW-DF2 single point (79 atoms): 82 s on 8 vCPUs (AMD EPYC)."]}